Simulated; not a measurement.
{"series": "Wet etching by H₂O₂, as an oxidant, with no further water molecules: Si(SiH₃)–SiH₃, with OH or F on the centre", "what_changes": "the number of F groups on the centre", "about": "These values are gathered from the members' own records, and the series may have further members that aren't given here. A pair of members is compared in the methods that have both. The methods disagree on it if two put it in opposite orders, each by more than any stated margin, and it's otherwise too close to tell if one is within that margin. Signs are counted likewise. A percentage is null where the mean size is within the margin. Agreement between methods doesn't show that they're right.", "quantities": [{"quantity": "the free-energy barrier at 25 °C, in kJ/mol, as the largest rise from the separate reactants, their complex or an intermediate", "methods_and_checks": ["Each cluster is a free molecule, whose name gives the bond that breaks after a dash, or as atoms 1 and 2 of its SMILES, and one step's rate isn't a film's etch rate. The functionals' values are def2-TZVPD single points by PySCF 2.15.1, in SMD water unless another continuum is named, on B3LYP-D4's structures, which a learned potential proposed, and with B3LYP-D4's vibrations. Any CCSD(T) is Psi4 1.11's DLPNO, with MP2's correction to the basis limit and ωB97M-V's solvation. The separate reactants are the cluster alone, and the etchant with its waters, each at 1 mol/L but for water, which is pure. Every method's barrier is along the path whose top is the lowest found by ωB97M-V, though it may start from a minimum beside that path, and every method's highest free energy is on that same path, which needn't be the lowest by the other methods. These calculations missed their check against measurements. ωB97M-V's barriers are 13 kJ/mol (17%) off on average for molecules in water, and order 49 of 53 clearly different pairs rightly, but its differences are about as far off as the measured ones are large. Against films' etch rates it's 27 kJ/mol (30%) off for Si, Ge and their compounds, and 44 (54%) too low for metals' oxides. It orders only 24 of 35 clear pairs of films rightly, and wrongly makes nitride faster than silica in dilute HF, and Ge slower than Si in H₂O₂.", "In our oxidations by peroxides, ωB97M-V is on average 14 kJ/mol (about 12% of the barrier) above CCSD(T) at 100 highest saddles whose O–O is over 1.7 Å, by up to 49, but on average level with it at 292 shorter ones. So a barrier with a long O–O is probably too high, and its choice between two mechanisms with unlike O–O lengths is unreliable.", "The products' complex is the lowest oxidised form that was found, which may lie further steps beyond the last saddle."], "members": [{"member": "Si(SiH₃)(OH)₂–SiH₃", "note": "Oxidation in one step.", "ωB97M-V": 135.0, "PBE0-D3(BJ)": 113.9, "r²SCAN-D4": 69.9, "LC-ωPBE-D3(BJ)": 162.7, "CCSD(T)": 114.0, "ωB97M-V in C-PCM": 136.3}, {"member": "Si(SiH₃)F₂–SiH₃", "note": "Oxidation in one step. Its record lists a doubt.", "ωB97M-V": 137.4, "PBE0-D3(BJ)": 112.4, "r²SCAN-D4": 64.9, "LC-ωPBE-D3(BJ)": 165.8, "CCSD(T)": 115.6, "ωB97M-V in C-PCM": 138.4}], "agreement": {"margin": 4.0, "all methods": {"on_each_member's_sign": {"agree": 2, "disagree": 0}, "on_each_pair's_order": {"agree": 0, "disagree": 0, "too_close_to_tell": 1}}, "PBE0-D3(BJ) against ωB97M-V": {"on_each_member's_sign": {"agree": 2, "disagree": 0}, "on_each_pair's_order": {"agree": 0, "disagree": 0, "too_close_to_tell": 1}, "mean_difference": -23.0, "mean_absolute_difference_as_percent_of_the_mean_size": 16.9, "mean_absolute_difference_in_changes_between_members_as_percent_of_their_mean_size": null}, "r²SCAN-D4 against ωB97M-V": {"on_each_member's_sign": {"agree": 2, "disagree": 0}, "on_each_pair's_order": {"agree": 0, "disagree": 0, "too_close_to_tell": 1}, "mean_difference": -68.8, "mean_absolute_difference_as_percent_of_the_mean_size": 50.5, "mean_absolute_difference_in_changes_between_members_as_percent_of_their_mean_size": null}, "LC-ωPBE-D3(BJ) against ωB97M-V": {"on_each_member's_sign": {"agree": 2, "disagree": 0}, "on_each_pair's_order": {"agree": 0, "disagree": 0, "too_close_to_tell": 1}, "mean_difference": 28.0, "mean_absolute_difference_as_percent_of_the_mean_size": 20.6, "mean_absolute_difference_in_changes_between_members_as_percent_of_their_mean_size": null}, "CCSD(T) against ωB97M-V": {"on_each_member's_sign": {"agree": 2, "disagree": 0}, "on_each_pair's_order": {"agree": 0, "disagree": 0, "too_close_to_tell": 1}, "mean_difference": -21.4, "mean_absolute_difference_as_percent_of_the_mean_size": 15.7, "mean_absolute_difference_in_changes_between_members_as_percent_of_their_mean_size": null}, "ωB97M-V in C-PCM against ωB97M-V": {"on_each_member's_sign": {"agree": 2, "disagree": 0}, "on_each_pair's_order": {"agree": 0, "disagree": 0, "too_close_to_tell": 1}, "mean_difference": 1.15, "mean_absolute_difference_as_percent_of_the_mean_size": 0.8, "mean_absolute_difference_in_changes_between_members_as_percent_of_their_mean_size": null}}}, {"quantity": "the path's highest free energy above the separate reactants at 25 °C, in kJ/mol", "methods_and_checks": ["Each cluster is a free molecule, whose name gives the bond that breaks after a dash, or as atoms 1 and 2 of its SMILES, and one step's rate isn't a film's etch rate. The functionals' values are def2-TZVPD single points by PySCF 2.15.1, in SMD water unless another continuum is named, on B3LYP-D4's structures, which a learned potential proposed, and with B3LYP-D4's vibrations. Any CCSD(T) is Psi4 1.11's DLPNO, with MP2's correction to the basis limit and ωB97M-V's solvation. The separate reactants are the cluster alone, and the etchant with its waters, each at 1 mol/L but for water, which is pure. Every method's barrier is along the path whose top is the lowest found by ωB97M-V, though it may start from a minimum beside that path, and every method's highest free energy is on that same path, which needn't be the lowest by the other methods. These calculations missed their check against measurements. ωB97M-V's barriers are 13 kJ/mol (17%) off on average for molecules in water, and order 49 of 53 clearly different pairs rightly, but its differences are about as far off as the measured ones are large. Against films' etch rates it's 27 kJ/mol (30%) off for Si, Ge and their compounds, and 44 (54%) too low for metals' oxides. It orders only 24 of 35 clear pairs of films rightly, and wrongly makes nitride faster than silica in dilute HF, and Ge slower than Si in H₂O₂.", "In our oxidations by peroxides, ωB97M-V is on average 14 kJ/mol (about 12% of the barrier) above CCSD(T) at 100 highest saddles whose O–O is over 1.7 Å, by up to 49, but on average level with it at 292 shorter ones. So a barrier with a long O–O is probably too high, and its choice between two mechanisms with unlike O–O lengths is unreliable.", "The products' complex is the lowest oxidised form that was found, which may lie further steps beyond the last saddle."], "members": [{"member": "Si(SiH₃)(OH)₂–SiH₃", "ωB97M-V": 135.0, "PBE0-D3(BJ)": 113.9, "r²SCAN-D4": 69.9, "LC-ωPBE-D3(BJ)": 162.7, "CCSD(T)": 114.0, "ωB97M-V in C-PCM": 136.3}, {"member": "Si(SiH₃)F₂–SiH₃", "ωB97M-V": 137.4, "PBE0-D3(BJ)": 112.4, "r²SCAN-D4": 64.9, "LC-ωPBE-D3(BJ)": 165.8, "CCSD(T)": 115.6, "ωB97M-V in C-PCM": 138.4}], "agreement": {"margin": 4.0, "all methods": {"on_each_member's_sign": {"agree": 2, "disagree": 0}, "on_each_pair's_order": {"agree": 0, "disagree": 0, "too_close_to_tell": 1}}, "PBE0-D3(BJ) against ωB97M-V": {"on_each_member's_sign": {"agree": 2, "disagree": 0}, "on_each_pair's_order": {"agree": 0, "disagree": 0, "too_close_to_tell": 1}, "mean_difference": -23.0, "mean_absolute_difference_as_percent_of_the_mean_size": 16.9, "mean_absolute_difference_in_changes_between_members_as_percent_of_their_mean_size": null}, "r²SCAN-D4 against ωB97M-V": {"on_each_member's_sign": {"agree": 2, "disagree": 0}, "on_each_pair's_order": {"agree": 0, "disagree": 0, "too_close_to_tell": 1}, "mean_difference": -68.8, "mean_absolute_difference_as_percent_of_the_mean_size": 50.5, "mean_absolute_difference_in_changes_between_members_as_percent_of_their_mean_size": null}, "LC-ωPBE-D3(BJ) against ωB97M-V": {"on_each_member's_sign": {"agree": 2, "disagree": 0}, "on_each_pair's_order": {"agree": 0, "disagree": 0, "too_close_to_tell": 1}, "mean_difference": 28.0, "mean_absolute_difference_as_percent_of_the_mean_size": 20.6, "mean_absolute_difference_in_changes_between_members_as_percent_of_their_mean_size": null}, "CCSD(T) against ωB97M-V": {"on_each_member's_sign": {"agree": 2, "disagree": 0}, "on_each_pair's_order": {"agree": 0, "disagree": 0, "too_close_to_tell": 1}, "mean_difference": -21.4, "mean_absolute_difference_as_percent_of_the_mean_size": 15.7, "mean_absolute_difference_in_changes_between_members_as_percent_of_their_mean_size": null}, "ωB97M-V in C-PCM against ωB97M-V": {"on_each_member's_sign": {"agree": 2, "disagree": 0}, "on_each_pair's_order": {"agree": 0, "disagree": 0, "too_close_to_tell": 1}, "mean_difference": 1.15, "mean_absolute_difference_as_percent_of_the_mean_size": 0.8, "mean_absolute_difference_in_changes_between_members_as_percent_of_their_mean_size": null}}}, {"quantity": "the free energy of the whole reaction with the neutral reagent, between separate molecules with no explicit water at 25 °C, in kJ/mol", "methods_and_checks": ["Each cluster is a free molecule, whose name gives the bond that breaks after a dash, or as atoms 1 and 2 of its SMILES, and one step's rate isn't a film's etch rate. The functionals' values are def2-TZVPD single points by PySCF 2.15.1, in SMD water unless another continuum is named, on B3LYP-D4's structures, which a learned potential proposed, and with B3LYP-D4's vibrations. Any CCSD(T) is Psi4 1.11's DLPNO, with MP2's correction to the basis limit and ωB97M-V's solvation. The separate reactants are the cluster alone, and the etchant with its waters, each at 1 mol/L but for water, which is pure.", "Against eight measured equilibria, ωB97M-V's net reactions are 28 kJ/mol (109%) too favourable for the four in which HF replaces a borate's OH, and 6 (47%) off on average for the rest."], "members": [{"member": "Si(SiH₃)(OH)₂–SiH₃", "ωB97M-V": -546.1, "PBE0-D3(BJ)": -519.1, "r²SCAN-D4": -534.9, "LC-ωPBE-D3(BJ)": -534.3, "CCSD(T)": -556.0, "ωB97M-V in C-PCM": -548.6}, {"member": "Si(SiH₃)F₂–SiH₃", "ωB97M-V": -549.8, "PBE0-D3(BJ)": -523.6, "r²SCAN-D4": -539.0, "LC-ωPBE-D3(BJ)": -538.9, "CCSD(T)": -560.7, "ωB97M-V in C-PCM": -552.3}], "agreement": {"margin": 4.0, "all methods": {"on_each_member's_sign": {"agree": 2, "disagree": 0}, "on_each_pair's_order": {"agree": 0, "disagree": 0, "too_close_to_tell": 1}}, "PBE0-D3(BJ) against ωB97M-V": {"on_each_member's_sign": {"agree": 2, "disagree": 0}, "on_each_pair's_order": {"agree": 0, "disagree": 0, "too_close_to_tell": 1}, "mean_difference": 26.6, "mean_absolute_difference_as_percent_of_the_mean_size": 4.9, "mean_absolute_difference_in_changes_between_members_as_percent_of_their_mean_size": null}, "r²SCAN-D4 against ωB97M-V": {"on_each_member's_sign": {"agree": 2, "disagree": 0}, "on_each_pair's_order": {"agree": 0, "disagree": 0, "too_close_to_tell": 1}, "mean_difference": 11.0, "mean_absolute_difference_as_percent_of_the_mean_size": 2.0, "mean_absolute_difference_in_changes_between_members_as_percent_of_their_mean_size": null}, "LC-ωPBE-D3(BJ) against ωB97M-V": {"on_each_member's_sign": {"agree": 2, "disagree": 0}, "on_each_pair's_order": {"agree": 0, "disagree": 0, "too_close_to_tell": 1}, "mean_difference": 11.4, "mean_absolute_difference_as_percent_of_the_mean_size": 2.1, "mean_absolute_difference_in_changes_between_members_as_percent_of_their_mean_size": null}, "CCSD(T) against ωB97M-V": {"on_each_member's_sign": {"agree": 2, "disagree": 0}, "on_each_pair's_order": {"agree": 0, "disagree": 0, "too_close_to_tell": 1}, "mean_difference": -10.4, "mean_absolute_difference_as_percent_of_the_mean_size": 1.9, "mean_absolute_difference_in_changes_between_members_as_percent_of_their_mean_size": null}, "ωB97M-V in C-PCM against ωB97M-V": {"on_each_member's_sign": {"agree": 2, "disagree": 0}, "on_each_pair's_order": {"agree": 0, "disagree": 0, "too_close_to_tell": 1}, "mean_difference": -2.5, "mean_absolute_difference_as_percent_of_the_mean_size": 0.5, "mean_absolute_difference_in_changes_between_members_as_percent_of_their_mean_size": null}}}]}